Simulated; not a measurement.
{"formula": "BaSr3Ni", "space_group": "I4mm", "property": "orbital make-up of the electronic states", "method": {"name": "r²SCAN+rVV10, with Löwdin's projections of the states", "program": "our DFT code", "known_error": "In our tests on 61 crystals, our DFT code and VASP agreed within 0.05 eV on a centre and 1 point on a share nine times in ten, but another choice of orbitals often changes a share by 10 to 60% of itself, and typically moves a centre by 0.1 eV, or by 0.3 for an early metal's d and 0.7 for a metal's p."}, "notes": ["Our DFT code projects the states on free atoms' orbitals, made orthogonal by Löwdin's method, and our own script averages over energy, so counts and shares are approximate.", "A shell's centre is the mean energy of the middle 80% of its filled states, over all its element's atoms, and its marks are the means around their 10% and 90% points. Its count includes its share of the bonds, so a formally empty shell has one too.", "Energies are from the Fermi level, and states are counted down to −12 eV, or −17 for Ba 5p. A shell may have gaps between its marks, so its centre is a mean and needn't be a level. Weight in a distant band can pull a mark far out, and the centre too.", "Densities of states are of both spins, and are converged to about 5%, except beside narrow peaks and in dips. Those at the Fermi level are averaged over about 0.1 eV, so beside a steep edge they take in its tail.", "The rest of the states lies in shells that aren't named, such as most elements' outer s, or in no orbital, as between the atoms. Most metals' empty p shells aren't projected on, so their neighbours' counts and shares take in part of that weight.", "The empty d shells of Ba and Sr are projected on for the shares, and not for the counts.", "The d shells of Ba and Sr are wide enough to take in part of the neighbours' states, so their weight at the Fermi level can be too high.", "These states are calculated without spin–orbit coupling, which would split Ba 5p."], "structure": {"cell": {"a": 6.018, "c": 12.435}, "sites": [["Ba", "2a", 0, 0, 0], ["Sr", "2a", 0, 0, 0.4714], ["Sr", "4b", 0, 0.5, 0.2358], ["Ni", "2a", 0, 0, 0.2356]], "relaxed_in": "r²SCAN+rVV10", "starting_structure": "a calculated one from the Open Quantum Materials Database"}, "values": {"filled_shells": {"Ba 5p": {"electrons_per_atom": 6.0, "centre_eV": -14.34, "lower_mark_eV": -14.4, "upper_mark_eV": -14.3}, "Ni 3d": {"electrons_per_atom": 9.2, "centre_eV": -1.44, "lower_mark_eV": -1.5, "upper_mark_eV": -1.2}}, "states_at_the_fermi_level_per_eV_per_atom": 0.65, "mean_states_per_eV_per_atom_in_ranges_from_the_fermi_level": {"−1.5 to 0 eV": 1.61, "−0.3 to 0 eV": 0.64, "0 to 0.3 eV": 0.6, "0 to 1.5 eV": 1.31}, "shares_at_the_fermi_level_percent": {"Sr 4d": 49, "Ba 5d": 24, "Ni 3d": 4, "the rest": 24}, "states_at_the_fermi_level_per_eV_per_atom_of_its_element": {"Ba 5d": 0.77, "Sr 4d": 0.52, "Ni 3d": 0.14}}, "ground_state": {"method": "r²SCAN+rVV10", "program": "our DFT code", "energy_above_hull_meV_per_atom": 55, "magnetic_order": "none"}, "notes_on_the_results": {"notes": ["Within 1.5 eV of the Fermi level the density of states, per eV and atom and averaged over about 0.1 eV, is highest (7.50) at −1.45 eV. It stays above half of that from −1.58 to −1.32 eV, which reaches beyond those 1.5 eV. Within 1.5 eV of the Fermi level it is lowest (0.52) at −1.00 eV."]}, "run_times": {"this_property": ["Our DFT code, r²SCAN+rVV10 single point with density of states, 2 runs (5 atoms, 7×7×7 k-mesh, 12×12×12 k-mesh for the density of states): 18 to 26 s each on 16 vCPUs (AMD EPYC).", "Of these, the runs added for the analysis of the shells (methods run: r²SCAN+rVV10) used 4.8 vCPU-minutes.", "Of these, the runs added for the analysis of the Fermi level (methods run: r²SCAN+rVV10) used 6.9 vCPU-minutes.", "A calculation may also rest on runs that weren't added for it."]}}